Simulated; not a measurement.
{"formula": "Na2Sr3Cl8", "space_group": "C2/m", "property": "Bader charges", "method": {"name": "r²SCAN+rVV10, with Bader's analysis of the density", "program": "our DFT code", "known_error": "In our tests on over 100 crystals, our DFT code's and VASP's mean charges of an element differed by 0.01 e in the median, and by about 0.3 e at most, in perchlorates, where our DFT code's match a calculation with all the electrons."}, "notes": ["A Bader charge is not an oxidation state: in a salt it's usually smaller, and in an alloy it also counts how the atoms share the space.", "Our own script averages the atoms' charges, and gives any maximum of the density on a bond between two like atoms of a non-metal or metalloid to those atoms.", "The remaining notes are on the crystal's structure and ground state.", "The gap of a halide in r²SCAN+rVV10 is typically 25 to 35% too narrow, by our tests."], "values": {"mean_charges_e": {"Na": 0.89, "Sr": 1.62, "Cl": -0.83}, "mean_basin_volumes_Å3": {"Na": 10.4, "Sr": 18.7, "Cl": 38.8}}, "structure": {"cell": {"a": 12.949, "b": 8.378, "c": 7.411, "beta": 97.66}, "sites": [["Na", "4i", 0.2949, 0, 0.9512], ["Sr", "2a", 0, 0, 0], ["Sr", "4h", 0, 0.2537, 0.5], ["Cl", "4i", 0.1181, 0, 0.3543], ["Cl", "4i", 0.3885, 0, 0.6517], ["Cl", "8j", 0.1305, 0.2292, 0.8509]], "relaxed_in": "r²SCAN+rVV10", "starting_structure": "a calculated one from the Alexandria database"}, "ground_state": {"method": "r²SCAN+rVV10", "program": "our DFT code", "energy_above_hull_meV_per_atom": 105, "magnetic_order": "none"}, "notes_on_the_results": {"notes": ["The basins leave out 3% of the cell, where the density is under 0.001 electrons per bohr³."]}, "run_times": {"this_property": ["Our DFT code, r²SCAN+rVV10 single point with Bader charges (13 atoms, 96 k-points): 13 s on 16 vCPUs (Intel Xeon)."]}}